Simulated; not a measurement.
{"formula": "Mg3Cu2Ga4", "space_group": "C2/m", "property": "Bader charges", "method": {"name": "r²SCAN, with Bader's analysis of the density", "program": "our DFT code", "known_error": "In our tests on over 100 crystals, our DFT code's and VASP's mean charges of an element differed by 0.01 e in the median, and by about 0.3 e at most, in perchlorates, where our DFT code's match a calculation with all the electrons."}, "notes": ["Sites are numbered by element in the order of the structure's list, and are given only where an element's atoms differ by 0.05 e or more.", "A Bader charge is not an oxidation state: in a salt it's usually smaller, and in an alloy it also counts how the atoms share the space.", "Our own script averages the atoms' charges, and gives any maximum of the density on a bond between two like atoms of a non-metal or metalloid to those atoms.", "Electrons between the atoms, as in an electride, count as an atom's unless the density has a maximum there."], "caution": "The crystal's structure or ground state is in some doubt; see the notes after the results.", "values": {"mean_charges_e": {"Mg": 1.6, "Cu": -0.88, "Ga": -0.76}, "charges_of_unlike_sites_e": {"Ga1": -0.88, "Ga2": -0.64}, "mean_basin_volumes_Å3": {"Mg": 6.3, "Cu": 20.7, "Ga": 22.7}}, "structure": {"cell": {"a": 9.635, "b": 4.166, "c": 8.285, "beta": 114.59}, "sites": [["Mg", "2a", 0, 0, 0], ["Mg", "4i", 0.3192, 0, 0.37], ["Cu", "4i", 0.4104, 0, 0.7391], ["Ga", "4i", 0.0211, 0, 0.3576], ["Ga", "4i", 0.2626, 0, 0.9156]], "relaxed_in": "r²SCAN", "starting_structure": "a calculated one from the Alexandria database"}, "ground_state": {"method": "r²SCAN", "program": "our DFT code", "energy_above_hull_meV_per_atom": 50, "magnetic_order": "none"}, "notes_on_the_results": {"notes": ["The remaining notes are on the crystal's structure and ground state.", "The crystal's relaxation moved far from the starting structure."]}, "run_times": {"this_property": ["Our DFT code, r²SCAN single point with Bader charges (9 atoms, 576 k-points): 15 s on 16 vCPUs (AMD EPYC)."]}}